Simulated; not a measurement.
{"formula": "Sr8Ru3N8", "space_group": "C2/m", "property": "altermagnetism and spin splitting", "method": {"name": "r²SCAN", "program": "dft", "known_error": "Its classing of a given order agreed with a second analysis for all 137 antiferromagnets in our tests, so it is as sure as the calculated order and structure."}, "notes": ["The remaining notes are on the crystal's structure and ground state.", "r²SCAN can give a metal moments that are too large, or that the real one lacks, and can choose the wrong order."], "caution": "The crystal's structure or ground state is in some doubt; see the notes after the results.", "values": {"is_altermagnet": false, "largest_spin_moment_within_a_sphere_μB": 0.48}, "structure": {"cell": {"a": 18.983, "b": 5.312, "c": 7.593, "beta": 105.96}, "sites": [["Sr", "4i", 0.1007, 0, 0.4587], ["Sr", "4i", 0.1669, 0, 0.9699], ["Sr", "4i", 0.3012, 0, 0.6981], ["Sr", "4i", 0.475, 0, 0.2446], ["Ru", "2a", 0, 0, 0], ["Ru", "4i", 0.3135, 0, 0.293], ["N", "4i", 0.0256, 0, 0.7869], ["N", "4i", 0.2216, 0, 0.3337], ["N", "4i", 0.3257, 0, 0.0615], ["N", "4i", 0.4, 0, 0.4977]], "relaxed_in": "r²SCAN", "starting_structure": "a calculated one from the Alexandria database"}, "ground_state": {"method": "r²SCAN", "program": "dft", "energy_above_hull_meV_per_atom": 10, "magnetic_order": "antiferromagnetic", "kind_of_order_is_decided_in_this_method": false}, "notes_on_the_results": {"notes": ["In the calculated order, spins are opposed in half of the Ru2–Ru2 pairs at 5.17 Å and in half at 5.19 Å. An element's sites are numbered as they come in the structure. The real crystal's pattern can be another.", "It isn't an altermagnet, since a translation takes one spin's atoms to the other's, which makes the two spins' bands the same at every k-point. None of the orders that were searched is one.", "The remaining notes are on the crystal's structure and ground state.", "The magnetic order is undecided, since the lowest states are too close to rank with confidence.", "The ground state leaves out spin–orbit coupling, which is strong on Ru, and can change or remove the moments, and with them the order and any gap."]}}